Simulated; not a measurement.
{"formula": "Mg5CuZn4", "space_group": "P4/mmm", "property": "electric field gradients and quadrupole couplings", "method": {"name": "r²SCAN", "program": "dft", "known_error": "In our tests on 74 crystals, 83 quadrupole couplings of various elements lay typically 10% from the measured ones, and within 25% four times in five, though small ones can be far off."}, "caution": "Some of these results are doubtful; see the notes after them.", "structure": {"cell": {"a": 3.215, "c": 16.33}, "sites": [["Mg", "1a", 0, 0, 0], ["Mg", "2g", 0, 0, 0.2048], ["Mg", "2g", 0, 0, 0.4082], ["Cu", "1d", 0.5, 0.5, 0.5], ["Zn", "2h", 0.5, 0.5, 0.1025], ["Zn", "2h", 0.5, 0.5, 0.3078]], "relaxed_in": "r²SCAN", "starting_structure": "a calculated one from the Alexandria database"}, "values": {"sites": null}, "ground_state": {"method": "r²SCAN", "program": "dft", "energy_above_hull_meV_per_atom": 73, "magnetic_order": "none"}, "notes_on_the_results": {"notes": ["The gradients are for atoms at rest. Vzz is the tensor's principal value of largest size, in 10²¹ V/m², and η its asymmetry. C_Q is the size of eQVzz/h, for ⁶³Cu, which has spin 3/2 and Q = −220 mb (Stone, IAEA, INDC(NDS)-0833, 2021). A site's number counts its element's sites in the structure's order. None is given as a value, since a gradient at Cu didn't settle.", "The gradient at Cu didn't settle, since its Vzz of about +0.30 changes by 0.12 on a coarser mesh of k-points.", "Vzz at other sites: Mg1 +0.10, Mg2 +0.02, Mg3 +0.09, Zn1 +0.25, Zn2 −0.38.", "At another element's site that isn't called unsure, a coarser mesh of k-points may change the gradient by up to a quarter, or by 0.04 × 10²¹ V/m² where it is small."]}, "run_times": {"this_property": ["r²SCAN single point with electric field gradients, 2 runs (10 atoms): 10 s (1,176 k-points) and 17 s (2,352 k-points) on 16 vCPUs (AMD EPYC)."]}}